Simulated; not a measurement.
{"formula": "CsIn2CrF6", "space_group": "Pnnm", "property": "refractive index and optical absorption", "method": {"name": "r²SCAN+U by independent particles, moved to HSE06's gap, without excitons, local fields, phonons or spin–orbit coupling", "program": "dft", "known_error": "We have no test on magnets, and in our tests on 54 other crystals with direct gaps over 1.2 eV, it missed the refractive index measured below the gap by 3% on average."}, "notes": ["In a magnet one shift for all transitions is crude, and those within an ion's own shell, which colour many such crystals, are missing.", "Spin–orbit coupling, which is left out, may change the gap and this spectrum.", "The onsets share the error of HSE06's gap. In our tests on 44 magnetic insulators of 3d metals, HSE06 missed the measured gap, mostly an edge of absorption, by 0.7 eV on average, and was usually too wide.", "The remaining notes are on the crystal's structure and ground state.", "In our tests on five chlorides and bromides, the gap in r²SCAN with a U was up to 1.5 eV too narrow. We have tested no fluoride, whose gap may be several eV too narrow.", "r²SCAN+U can choose the wrong magnetic order, or give one to a crystal that really has none."], "caution": "The crystal's structure or ground state is in some doubt; see the notes after the results.", "structure": {"cell": {"a": 7.348, "b": 9.185, "c": 5.898}, "sites": [["Cs", "2a", 0, 0, 0], ["In", "4g", 0.4386, 0.2375, 0], ["Cr", "2c", 0, 0.5, 0], ["F", "4g", 0.1218, 0.3141, 0], ["F", "8h", 0.1602, 0.5676, 0.2367]], "relaxed_in": "r²SCAN+U (U = 1 eV on Cr)", "starting_structure": "a calculated one from the Alexandria database"}, "values": {"refractive_index_at_long_wavelengths": 1.75, "electronic_permittivity": 3.06, "refractive_index_at_589_nm": 1.8, "refractive_index_at_589_nm_by_polarisation": {"along a": 1.76, "along b": 1.81, "along c": 1.82}, "birefringence_at_long_wavelengths": 0.053, "birefringence_at_589_nm": 0.059, "abbe_number": 20, "onset_of_direct_absorption_at_1_per_μm_eV": 3.91, "onset_above_band_gap_eV": 0.17, "onset_of_direct_absorption_at_10_per_μm_eV": 4.77, "direct_absorption_at_589_nm_per_μm": 0, "efficiency_of_an_ideal_solar_cell_0.5_μm_thick_by_direct_absorption_percent": 0.1}, "ground_state": {"method": "r²SCAN+U", "program": "dft", "energy_above_hull_meV_per_atom": 56, "magnetic_order": "ferromagnetic", "kind_of_order_is_decided_in_this_method": false}, "notes_on_the_results": {"notes": ["Every transition is moved up by 0.84 eV, which makes the least direct gap 3.76 eV, as in HSE06. That is also its band gap, to within 0.02 eV.", "The transition across r²SCAN+U's least direct gap, at Γ, is forbidden or nearly so: its Kane energy 2|p|²/m is under 0.01 eV. The first transition at that point whose mean Kane energy is 1 eV or more lies 0.82 eV higher.", "Some polarisation reaches 1 per μm at 3.83 eV, and at 4.09 eV all of them do, a spread of 0.26 eV. By axis, it is first reached at 3.83 eV along a, 4.09 eV along b and 4.06 eV along c.", "Up to 11 eV, the mean ε₂, smoothed by 0.1 eV, has peaks of 0.58 at 4.3 eV, 4.5 at 5.4 eV, 2.6 at 7.8 eV and 3.0 at 8.9 eV.", "The remaining notes are on the crystal's structure and ground state.", "The crystal's relaxation began in space group P2_1/c with 20 atoms in the primitive cell, and ended within 0.03 Å of the higher symmetry of space group Pnnm.", "The magnetic order is undecided, since the lowest states are too close to rank with confidence.", "The gap depends on the order: in r²SCAN+U and on the same k-points, another state, with opposed spins and no net moment, has a gap that is 0.19 eV wider."]}, "run_times": {"this_property": ["HSE06 single point with band energies (20 atoms, 24 k-points, bands at 6 k-points, spin-polarised): 34 s on 16 vCPUs (AMD EPYC).", "r²SCAN+U single point with independent-particle optics (20 atoms, 96 k-points, 48-point k-mesh for the optics, 181 bands, k·p interpolation between the k-points, spin-polarised): 65 s on 16 vCPUs (Intel Xeon).", "r²SCAN+U single point with independent-particle optics (20 atoms, 96 k-points, 1 k-point for the optics, 47 empty bands, spin-polarised): 57 s on 16 vCPUs (Intel Xeon).", "Together these used 42 vCPU-minutes."]}}